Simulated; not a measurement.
{"formula": "Bi2(SO4)(TeO3)2", "space_group": "C2/c", "property": "point defect", "of": {"defect": "N on O's site", "site": ["O", "8f", 0.2013, 0.3879, 0.0056]}, "method": {"name": "r²SCAN supercell at one k-point, searched from several starting structures in PBEsol, corrected for its size, and set against HSE06's band edges", "program": "VASP 6.6.1, with our DFT code for the band edges and the permittivity, and pydefect 0.10.1 for the correction", "known_error": "Twenty-four acceptors' levels were 0.26 eV from measured ones on average, and mostly too deep; formation energies were 0.5 eV off for Schottky and Frenkel pairs, nearly all in halides, and a like calculation of neutral oxygen vacancies was 0.8 eV off."}, "notes": ["No charge more positive than +3 was calculated, though it may reach one, so a level may be missing, and the formation energy too high. Only the nearest neighbours are listed, so longer bonds may be left out. In such a compound of Bi, HSE06's gap may be too wide as well as too narrow, and the levels' depths err with it. The edges' error also passes into the formation energies of charged states, and of those with a shallow or localised carrier.", "The remaining notes are on the crystal's structure and ground state.", "With spin–orbit coupling a gap in r²SCAN is usually too narrow, so it needn't be nearer the real one than the gap without."], "caution": "Some of these results are doubtful; see the notes after them.", "values": {"host_band_gap_eV": 4.94, "stable_charges": [3, -1], "further_charges_may_be_stable": true, "transition_levels": [{"charges": "+3/-1", "above_valence_band_eV": 1.72, "below_conduction_band_eV": 3.23}], "formation_energy_with_fermi_level_at_valence_band_top_eV": {"+3": -1.45, "+2": 0.35, "+1": 2.23, "0": 3.91, "-1": 5.41}, "formation_energy_with_fermi_level_in_mid_gap_eV": 2.94, "growth_for_these_energies": {"favours_the_defect": "most", "chemical_potentials_from_elements_at_0_K_eV": {"N": -1.03, "O": -1.69}, "in_equilibrium_with": ["N₂ gas at 1000 K and 1 bar", "elemental Te", "solid Bi₂O₂(SO₄) from OQMD"]}, "capture_of_a_carrier": {"charge_before": 3, "captures": "electron", "zero_phonon_line_eV": 3.14, "relaxation_energy_eV": 1.44, "mean_phonon_energy_meV": 85, "huang_rhys_factor": null, "classical_barrier_to_nonradiative_capture_eV": 0.5, "emission_peak_if_radiative_eV": 1.7, "emission_width_at_300_K_eV": 0.85}}, "structure": {"cell": {"a": 15.829, "b": 7.563, "c": 8.117, "beta": 112.79}, "sites": [["Bi", "8f", 0.1814, 0.1479, 0.1436], ["Te", "8f", 0.1139, 0.4263, 0.4647], ["S", "4e", 0, 0.8979, 0.25], ["O", "8f", 0.0128, 0.214, 0.9083], ["O", "8f", 0.0833, 0.0093, 0.2988], ["O", "8f", 0.1244, 0.3703, 0.2461], ["O", "8f", 0.1957, 0.2665, 0.6218], ["O", "8f", 0.2013, 0.3879, 0.0056]], "relaxed_in": "r²SCAN", "starting_structure": "a calculated one from the Materials Cloud three-dimensional crystals database, as copied in the data set Massive Atomic Diversity"}, "ground_state": {"method": "r²SCAN", "program": "our DFT code", "energy_above_hull_meV_per_atom": 0, "magnetic_order": "none"}, "notes_on_the_results": {"notes": ["Charges from +3 to −3 were calculated, in a supercell of 90 atoms whose images lie 9.6 Å apart. There, at one mean-value k-point, away from Γ, VASP relaxed 26 defect structures with PBEsol, and then, with r²SCAN, the best at each charge that the defect held. A relaxation stops, often at its first step in the second functional, once it is predicted to gain under 4 meV more in the first or 8 meV in the second, and that gain is counted. One that runs out of steps may have up to 50 meV left. The size correction (after Kumagai and Oba) uses a static permittivity of 14 to 21 by axis. Of three sites it is on the one that is lowest at a charge of −1, by 0.28 and 0.37 eV in PBEsol. Its other charges were started only there, and on another site its levels may differ. Of the five sites that O has, only three were calculated.", "Aligned by the mean electrostatic potential, HSE06's valence-band top lies 0.62 eV below r²SCAN's, and its conduction-band bottom 0.29 eV above r²SCAN's, whose gap is 4.03 eV with the supercell's settings. These values leave out spin–orbit coupling, which narrows the ground state's gap by 0.38 eV. Unless it is said below, a deep level stays put while those edges move, so its depth changes by that edge's shift.", "The level (+3/−1) takes more than one electron at once (negative U), and there the charge +2 lies 0.09 eV higher, +1 lies 0.24 eV higher and 0 lies 0.21 eV higher.", "At a charge of −1, it has 1 Te at 1.94 Å and 2 Bi at 2.21 to 2.33 Å, where O had 1 Te at 1.91 Å and 1 Bi at 2.22 Å, and lies 0.3 Å off the site. At a charge of −3, it has 1 Te at 2.02 Å and 2 Bi at 2.25 to 2.33 Å, where O had 1 Te at 1.91 Å and 1 Bi at 2.22 Å, and lies 0.5 Å off the site, and 2 O atoms have moved 0.7 to 0.9 Å off their sites. At a charge of +3, it has 1 O at 1.20 Å, where O had 1 Te at 1.91 Å and 1 Bi at 2.22 Å (of which 1 Bi is now 2.67 Å away and 1 Te is now 2.29 Å away), and lies 1.4 Å off the site, and one Bi atom has moved 0.9 Å away from the defect's site.", "At a charge of +1 it or the atoms near it can rearrange, but the best such structure that was found misses being stable by 0.24 eV where it comes nearest: it has 1 O at 1.46 Å, 1 Te at 2.06 Å and 1 Bi at 2.29 Å, where O had 1 Te at 1.91 Å and 1 Bi at 2.22 Å, and lies 1.5 Å off the site.", "At a charge of +3 the defect can capture an electron from the conduction-band bottom, which frees 3.14 eV. The atoms then move, by 7.5 amu^½ Å in mass-weighted distance, and give 1.44 eV to phonons, so the emission peaks at 1.70 eV. Of that relaxation, 0.25 eV is the correction for the cell's size, mostly for the ions' polarisation beyond it. The motion and its forces are only those within the cell. By the forces that set off that motion, the phonons' mean energy is 85 meV, and so the Huang–Rhys factor is 17. That makes the band 0.82 eV wide at half its height in the cold, and 0.85 eV at 300 K. The two states' parabolas cross 0.50 eV up, which is the classical barrier to capture without light. Any error in HSE06's gap passes into these energies. This capture is at the level (+3/+2), 1.80 eV above the valence-band top and 3.14 eV below the conduction-band bottom. That isn't among the levels above, since the state at a charge of +2 misses being stable by 0.09 eV where it comes nearest. In that state, with one unpaired electron and 89% of the atoms' spin on one N and one O, it has 1 O at 1.29 Å and 1 Bi at 2.39 Å, where O had 1 Te at 1.91 Å and 1 Bi at 2.22 Å (of which 1 Te is now 2.14 Å away), and lies 1.4 Å off the site, and one O atom has moved 0.9 Å off its site. Stiff modes rule the phonons' mean energy, and far softer ones the atoms' motion, so that Huang–Rhys factor can't be trusted. The electron is taken from its band's edge, though by this method it first traps itself in this crystal, by 1.02 eV, which would lower the zero-phonon line by as much. In our tests in GaN, this method's emission peaks were 0.15 to 0.9 eV too low.", "At a charge of −3 at least one starting structure didn't settle, or rearranged the whole cell, and is left out.", "At a charge of −3, but for the move of the conduction-band bottom to HSE06's, electrons are bound hardly more deeply than in the perfect crystal, if at all, and may lie on the host. So that charge isn't counted. Whether a charge more negative than −1 is stable isn't known, since that turns on an energy that this method can't give.", "These numbers aren't settled, and are only for information. With the Fermi level at the valence-band top, the formation energy came out at 9.70 eV at a charge of −2 and 13.26 eV at −3. Counted from the valence-band top, the runs put the level (−1/−3) at 3.92 eV.", "N₂ and O₂ are taken as no richer than at 1000 K and 1 bar, and all else is at 0 K. With the Fermi level less than 0.48 eV above the valence-band top its energy is below zero, so it would form until it had pushed the Fermi level back.", "The remaining notes are on the crystal's structure and ground state.", "Without spin–orbit coupling, a wide gap in r²SCAN of an oxide of Bi is typically within about 10% of the measured edge of absorption."]}, "run_times": {"this_property": ["Our DFT code, r²SCAN single point (30 atoms, 3×3×3 k-mesh): 16 s on 4 vCPUs (AMD EPYC).", "Our DFT code, HSE06 single point with band energies (30 atoms, 16 k-points, bands at 2 k-points): 2.5 min on 16 vCPUs (AMD EPYC).", "Our DFT code, r²SCAN single point with band energies (30 atoms, 48 k-points, bands at 4 k-points): 12 s on 16 vCPUs (AMD EPYC).", "Our DFT code, r²SCAN DFPT Γ-point phonons, permittivity and Born charges with their ground state (30 atoms, 3×3×3 k-mesh, further k-points of its own for the field's response): 1.8 min on 16 vCPUs (AMD EPYC).", "Our DFT code, r²SCAN DFPT Γ-point phonons with their ground state (30 atoms, 100 k-points): 4.0 min on 16 vCPUs (AMD EPYC).", "pydefect, finite-size charge corrections, 31 runs: 2 to 3 s each on 4 vCPUs, summing to 67 s.", "Its runs, timed or not, include those on the perfect crystal, and any on an element, but not those behind its hull of competing phases."]}}